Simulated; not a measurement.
{"formula": "CaPd4In6", "space_group": "I-42m", "property": "Bader charges", "method": {"name": "r²SCAN, with Bader's analysis of the density", "program": "our DFT code", "known_error": "In our tests on over 100 crystals, our DFT code's and VASP's mean charges of an element differed by 0.01 e in the median, and by about 0.3 e at most, in perchlorates, where our DFT code's match a calculation with all the electrons."}, "notes": ["Sites are numbered by element in the order of the structure's list, and are given only where an element's atoms differ by 0.05 e or more.", "A Bader charge is not an oxidation state: in a salt it's usually smaller, and in an alloy it also counts how the atoms share the space.", "Our own script averages the atoms' charges, and gives any maximum of the density on a bond between two like atoms of a non-metal or metalloid to those atoms.", "Electrons between the atoms, as in an electride, count as an atom's unless the density has a maximum there."], "values": {"mean_charges_e": {"Ca": 1.42, "Pd": -0.86, "In": 0.34}, "charges_of_unlike_sites_e": {"In1": 0.39, "In2": 0.32}, "mean_basin_volumes_Å3": {"Ca": 15.3, "Pd": 21.7, "In": 23.5}}, "structure": {"cell": {"a": 6.987, "c": 9.972}, "sites": [["Ca", "2a", 0, 0, 0], ["Pd", "8i", 0.1766, 0.1766, 0.4253], ["In", "4c", 0, 0.5, 0], ["In", "8i", 0.1732, 0.1732, 0.706]], "relaxed_in": "r²SCAN", "starting_structure": "a calculated one from the Alexandria database"}, "ground_state": {"method": "r²SCAN", "program": "our DFT code", "energy_above_hull_meV_per_atom": 45, "magnetic_order": "none"}, "run_times": {"this_property": ["Our DFT code, r²SCAN single point with Bader charges (11 atoms, 7×7×7 k-mesh): 43 s on 4 vCPUs (AMD EPYC)."]}}